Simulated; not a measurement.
{"formula": "PuNiGa", "space_group": "P-62m", "property": "Bader charges", "method": {"name": "r²SCAN, with Bader's analysis of the density", "program": "our DFT code", "known_error": "In our tests on over 100 crystals, our DFT code's and VASP's mean charges of an element differed by 0.01 e in the median, and by about 0.3 e at most, in perchlorates, where our DFT code's match a calculation with all the electrons."}, "notes": ["Sites are numbered by element in the order of the structure's list, and are given only where an element's atoms differ by 0.05 e or more.", "A Bader charge is not an oxidation state: in a salt it's usually smaller, and in an alloy it also counts how the atoms share the space.", "Our own script averages the atoms' charges, and gives any maximum of the density on a bond between two like atoms of a non-metal or metalloid to those atoms.", "Electrons between the atoms, as in an electride, count as an atom's unless the density has a maximum there.", "The values leave out spin–orbit coupling.", "The remaining notes are on the crystal's structure and ground state.", "A partly filled 5f shell has several states in r²SCAN, and a calculation can end in one that is up to 0.1 eV per atom above the lowest, with another gap and another ranking of the magnetic orders. In our tests, r²SCAN's volumes for metals with moments on plutonium ran from 6% too small to 10% too large.", "The ground state's moments on plutonium are the spins alone, without the orbital moments that spin–orbit coupling brings. The real moments on plutonium, and their order, may be quite different, and in many such metals they vanish.", "DFT can miss strong correlation in the 5f bands of plutonium, so the real states at the Fermi level may be quite different.", "r²SCAN can give a metal moments that are too large, or that the real one lacks, and can choose the wrong order."], "caution": "The crystal's structure or ground state is in some doubt; see the notes after the results.", "values": {"mean_charges_e": {"Pu": 1.1, "Ni": -0.83, "Ga": -0.27}, "charges_of_unlike_sites_e": {"Ni1": -0.75, "Ni2": -0.87}, "mean_basin_volumes_Å3": {"Pu": 20.4, "Ni": 15.7, "Ga": 16.6}}, "structure": {"cell": {"a": 6.795, "c": 3.95}, "sites": [["Pu", "3f", 0.4295, 0, 0], ["Ni", "1a", 0, 0, 0], ["Ni", "2d", "1/3", "2/3", 0.5], ["Ga", "3g", 0.7673, 0, 0.5]], "relaxed_in": "r²SCAN", "starting_structure": "a calculated one from the Materials Project"}, "ground_state": {"method": "r²SCAN", "program": "our DFT code", "energy_above_hull_meV_per_atom": 0, "magnetic_order": "antiferromagnetic"}, "notes_on_the_results": {"notes": ["The remaining notes are on the crystal's structure and ground state.", "In its magnetic order, a distortion shifts atoms by up to 0.03 Å, which is averaged out in the structure that is given.", "Spin–orbit coupling takes the ground state's density of states at the Fermi level from 0.83 to 0.64 per eV per atom. So large a change may come from a sharp peak, and is then unreliable."]}, "run_times": {"this_property": ["Our DFT code, r²SCAN single point with Bader charges (18 atoms, 300 k-points, spin-polarised): 2.0 min on 16 vCPUs (AMD EPYC)."]}}